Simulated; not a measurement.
{"conductor": "PtAl (B20)", "space_group": "P2_13 (198)", "shape": "a free-standing (100) film with both faces ending in Al and Pt that, as cut, lies 0.92 Å above the next layer, of Al and Pt", "atoms_in_the_bare_cut's_repeat": "Al14Pt14", "nominal_thickness_nm_at_r²SCAN's_lattice": 1.71, "series": ["The (100) films of PtAl (B20) with both faces ending in Al and Pt that, as cut, lies 0.92 Å above the next layer, of Al and Pt", "Conductors' bare films of about 1.8 nm in thickness"], "about": "The ballistic conductance counts the channels that are open along the current, with the atoms at rest. It's the most that this perfect periodic structure could pass, with ideal contacts, and isn't a resistivity: a real line conducts far less once it's longer than a mean free path, and roughness can scatter its surface's states most.", "method": "Plane-wave PAW DFT in VASP, in r²SCAN, PBEsol, RPBE and PBEsol+SOC, at 450 eV, with the datasets Al and Pt, about 15 Å of vacuum and no dipole correction. The structure is r²SCAN's, and in PBEsol and RPBE it's scaled evenly to that method's own bulk volume, without being relaxed again. PBEsol+SOC adds spin–orbit coupling to PBEsol's converged potential, without further self-consistency. The self-consistent run, which gives the work function, has a Gaussian smearing of 0.06 eV, and k-points that span 60 Å or more. In its fixed potential we took the bands and their slopes at 447 k-points in r²SCAN, on a mesh that is 2 times as fine near the Fermi level. Our own script then continued each level linearly across its cell of that mesh, found the chemical potential at 300 K, and averaged the number of open channels over the electrons' energies. The bulk's values are calculated likewise, along the same direction. The nominal thickness is that of a layer that holds the conductor's atoms at the bulk's mean volume for an atom. The excess energy is at 0 K, over as much of the bulk crystal as its atoms make. 1 fΩ m² is 10⁻¹⁵ Ω m², and one quantum is 77.5 µS.", "structure_found_by": "It's a flat cut through the crystal. It keeps r²SCAN's bulk lattice along its plane, in the shortest repeat. PBEsol relaxed all its atoms, both as cut and from a shaken start with no symmetry. The shaken one ended no lower, to within 9 meV, so r²SCAN then relaxed the other. Longer repeats and other packings weren't searched, so it needn't be the lowest form, and a real film might reconstruct or break up. r²SCAN's relaxation has 0.1 eV of smearing, and k-points that span 40 Å or more. With those it also tried a start with parallel moments and one with mixed signs. No moment of 0.1 μB stayed that lowers the cell by 3 meV, so the final runs start with no spin.", "tests": "Our sums gave free electrons' exact conductance within 1% in one, two and three dimensions, but they can miscount at a node or a small gap, usually upwards, unless the mesh there is very fine. Several metals' bulk conductances are within about 1% of those that a second code, our DFT code, gave by another method, and CoSi's and CuAl2's within 3%. A finer mesh moved most tested bulks' by at most about 1%. In seven films, of Cu, Ru, Mo, NiAl, MoP, CoSi and NbAs, a cutoff of 600 eV, 5 Å more vacuum, denser k-points or a finer mesh for the bands moved r²SCAN's conductance by at most 1.1%, its excess energy by 0.4% and its work function by 0.03 eV (0.7%). ", "lab_check": "The conductance hasn't been checked against measurements. The work functions missed our check, on 24 clean faces of ten elements, in films of 1.5 nm or more, against Derry, Kern and Worth's recommended values (as arXiv:1902.07811 quotes them). On average r²SCAN's were 0.28 eV (5.9%) off, PBEsol's 0.20 eV (4.2%) and RPBE's 0.41 eV (8.7%), mostly too low, where our mark was 5%. Their changes between faces were 38 to 43% off, against a mark of 35%, though about 89% had the right sign.", "results": {"r²SCAN": {"ballistic_conductance_along": {"[010]": {"in_quanta_of_2e2_over_h_per_nm_of_width": 4.8, "per_area_of_the_cross_section_per_fOhm_m2": 0.218, "the_bulk's_per_fOhm_m2": 0.202, "over_the_bulk's": 1.08, "quanta_with_the_chemical_potential_shifted_by_eV": {"-0.2": 4.8, "-0.1": 4.15, "+0.1": 5.58, "+0.2": 6.32}, "conductivity_over_the_bulk's_if_all_states_had_one_lifetime": 0.99}, "[001]": {"in_quanta_of_2e2_over_h_per_nm_of_width": 5.31, "per_area_of_the_cross_section_per_fOhm_m2": 0.241, "the_bulk's_per_fOhm_m2": 0.202, "over_the_bulk's": 1.19, "quanta_with_the_chemical_potential_shifted_by_eV": {"-0.2": 5.23, "-0.1": 4.41, "+0.1": 5.7, "+0.2": 6.03}, "conductivity_over_the_bulk's_if_all_states_had_one_lifetime": 1.21}}, "density_of_states_at_the_chemical_potential_per_eV_and_atom_of_the_conductor": 0.155, "the_bulk's_density_of_states": 0.136, "work_function_eV": 4.46, "excess_energy_eV_per_atom": 0.164, "excess_energy_per_nominal_surface_J_m2": 1.54}, "PBEsol": {"lengths_scaled_by": 0.9981, "ballistic_conductance_along": {"[010]": {"in_quanta_of_2e2_over_h_per_nm_of_width": 4.87, "per_area_of_the_cross_section_per_fOhm_m2": 0.222, "the_bulk's_per_fOhm_m2": 0.209, "over_the_bulk's": 1.06, "quanta_with_the_chemical_potential_shifted_by_eV": {"-0.2": 4.93, "-0.1": 4.23, "+0.1": 5.75, "+0.2": 6.56}, "conductivity_over_the_bulk's_if_all_states_had_one_lifetime": 0.974}, "[001]": {"in_quanta_of_2e2_over_h_per_nm_of_width": 5.38, "per_area_of_the_cross_section_per_fOhm_m2": 0.245, "the_bulk's_per_fOhm_m2": 0.209, "over_the_bulk's": 1.17, "quanta_with_the_chemical_potential_shifted_by_eV": {"-0.2": 5.43, "-0.1": 4.51, "+0.1": 5.76, "+0.2": 6.21}, "conductivity_over_the_bulk's_if_all_states_had_one_lifetime": 1.18}}, "density_of_states_at_the_chemical_potential_per_eV_and_atom_of_the_conductor": 0.167, "the_bulk's_density_of_states": 0.149, "work_function_eV": 4.51, "excess_energy_eV_per_atom": 0.174, "excess_energy_per_nominal_surface_J_m2": 1.65}, "RPBE": {"lengths_scaled_by": 1.0133, "ballistic_conductance_along": {"[010]": {"in_quanta_of_2e2_over_h_per_nm_of_width": 4.95, "per_area_of_the_cross_section_per_fOhm_m2": 0.222, "the_bulk's_per_fOhm_m2": 0.232, "over_the_bulk's": 0.956, "quanta_with_the_chemical_potential_shifted_by_eV": {"-0.2": 5.56, "-0.1": 4.4, "+0.1": 5.87, "+0.2": 6.84}, "conductivity_over_the_bulk's_if_all_states_had_one_lifetime": 0.896}, "[001]": {"in_quanta_of_2e2_over_h_per_nm_of_width": 5.43, "per_area_of_the_cross_section_per_fOhm_m2": 0.243, "the_bulk's_per_fOhm_m2": 0.232, "over_the_bulk's": 1.05, "quanta_with_the_chemical_potential_shifted_by_eV": {"-0.2": 5.87, "-0.1": 4.82, "+0.1": 5.87, "+0.2": 6.46}, "conductivity_over_the_bulk's_if_all_states_had_one_lifetime": 1.1}}, "density_of_states_at_the_chemical_potential_per_eV_and_atom_of_the_conductor": 0.176, "the_bulk's_density_of_states": 0.185, "work_function_eV": 4.33, "excess_energy_eV_per_atom": 0.134, "excess_energy_per_nominal_surface_J_m2": 1.23}, "PBEsol+SOC": {"lengths_scaled_by": 0.9981, "ballistic_conductance_along": {"[010]": {"in_quanta_of_2e2_over_h_per_nm_of_width": 4.58, "per_area_of_the_cross_section_per_fOhm_m2": 0.208, "the_bulk's_per_fOhm_m2": 0.198, "over_the_bulk's": 1.05, "quanta_with_the_chemical_potential_shifted_by_eV": {"-0.2": 4.85, "-0.1": 4.24, "+0.1": 5.33, "+0.2": 6.1}, "conductivity_over_the_bulk's_if_all_states_had_one_lifetime": 0.984}, "[001]": {"in_quanta_of_2e2_over_h_per_nm_of_width": 4.73, "per_area_of_the_cross_section_per_fOhm_m2": 0.215, "the_bulk's_per_fOhm_m2": 0.198, "over_the_bulk's": 1.09, "quanta_with_the_chemical_potential_shifted_by_eV": {"-0.2": 5.14, "-0.1": 4.3, "+0.1": 5.16, "+0.2": 5.67}, "conductivity_over_the_bulk's_if_all_states_had_one_lifetime": 1.12}}, "density_of_states_at_the_chemical_potential_per_eV_and_atom_of_the_conductor": 0.171, "the_bulk's_density_of_states": 0.167}}, "agreement_on_the_conductance_per_area": {"[010]": {"range_across_methods_as_percent_of_their_mean": 6, "it_is": "above the bulk's in some methods, and below it in others"}, "[001]": {"range_across_methods_as_percent_of_their_mean": 13, "it_is": "above the bulk's in every method"}}, "inside_the_film": {"about": "In r²SCAN. The shares of the conductance along [010] weigh each state by its projections on the atoms' spheres, which favour d orbitals.", "layers": 14, "spacings_of_the_top_layers_in_the_bulk_and_here_A": [[0.923, 0.728], [1.516, 1.618], [0.923, 0.858]], "percent_of_the_conductance_by_layer_from_the_top": [["AlPt", 10.9], ["AlPt", 11.1], ["AlPt", 6.2], ["AlPt", 7.2], ["AlPt", 5.0], ["AlPt", 5.0], ["AlPt", 4.5], ["AlPt", 4.5], ["AlPt", 5.0], ["AlPt", 5.0], ["AlPt", 7.2], ["AlPt", 6.2], ["AlPt", 11.1], ["AlPt", 10.9]]}, "structure_in_r²SCAN": {"repeat_A": [[4.8774, 0.0, 0.0], [0.0, 4.8774, 0.0]], "currents'_directions": {"[010]": [1.0, 0.0, 0.0], "[001]": [0.0, 1.0, 0.0]}, "atoms_A": [["Pt", 6.534, 4.116, 7.682], ["Al", 5.652, 6.621, 7.656], ["Al", 4.107, 4.089, 8.348], ["Pt", 8.098, 6.525, 8.446], ["Pt", 5.62, 5.639, 10.035], ["Al", 6.578, 8.054, 9.995], ["Al", 8.069, 5.639, 10.874], ["Pt", 4.128, 8.091, 10.871], ["Pt", 6.556, 4.114, 12.417], ["Al", 5.627, 6.563, 12.425], ["Al", 4.115, 4.124, 13.315], ["Pt", 8.07, 6.561, 13.311], ["Pt", 5.635, 5.632, 14.847], ["Al", 6.56, 8.072, 14.852], ["Al", 8.073, 5.633, 15.748], ["Pt", 4.12, 8.071, 15.753], ["Pt", 6.562, 4.123, 17.289], ["Al", 5.64, 6.562, 17.285], ["Al", 4.128, 4.124, 18.175], ["Pt", 8.076, 6.552, 18.183], ["Pt", 5.626, 5.652, 19.729], ["Al", 6.563, 8.078, 19.726], ["Al", 8.054, 5.616, 20.605], ["Pt", 4.135, 8.078, 20.565], ["Pt", 6.534, 4.086, 22.154], ["Al", 5.647, 6.528, 22.252], ["Al", 4.102, 4.182, 22.944], ["Pt", 8.098, 6.554, 22.918]]}, "run_times": ["r²SCAN relaxation of a bulk crystal, in VASP, 2 runs (8 atoms): 48 to 188 s each on 16 vCPUs (AMD EPYC).", "r²SCAN bands of a bulk crystal, in VASP (8 atoms): 1,477 s on 32 vCPUs (AMD EPYC).", "PBEsol relaxation of a bulk crystal, in VASP, 2 runs (8 atoms): 23 to 57 s each on 16 vCPUs (AMD EPYC, Intel Xeon).", "PBEsol bands of a bulk crystal, in VASP (8 atoms): 867 s on 32 vCPUs (Intel Xeon).", "RPBE relaxation of a bulk crystal, in VASP, 2 runs (8 atoms): 16 to 48 s each on 16 vCPUs (Intel Xeon).", "RPBE bands of a bulk crystal, in VASP (8 atoms): 452 s on 32 vCPUs (AMD EPYC).", "PBEsol bands with spin–orbit coupling of a bulk crystal, in VASP (8 atoms): 1,218 s on 32 vCPUs (Intel Xeon).", "PBEsol relaxation of a film, in VASP, 2 runs (28 atoms): 1,323 to 1,829 s each on 32 vCPUs (AMD EPYC, Intel Xeon).", "r²SCAN relaxation of a film, in VASP (28 atoms): 1,232 s on 32 vCPUs (Intel Xeon).", "r²SCAN single point of a film, in VASP, 2 runs (28 atoms): 1,443 to 2,474 s each on 32 vCPUs (Intel Xeon).", "r²SCAN bands of a film, in VASP (28 atoms): 9,195 s on 32 vCPUs (AMD EPYC).", "r²SCAN single point of a bulk crystal, in VASP (8 atoms): 227 s on 16 vCPUs (AMD EPYC).", "PBEsol bands of a film, in VASP (28 atoms): 5,240 s on 32 vCPUs (AMD EPYC).", "PBEsol single point of a bulk crystal, in VASP (8 atoms): 63 s on 16 vCPUs (Intel Xeon).", "RPBE bands of a film, in VASP (28 atoms): 2,230 s on 32 vCPUs (AMD EPYC).", "RPBE single point of a bulk crystal, in VASP (8 atoms): 135 s on 16 vCPUs (Intel Xeon).", "PBEsol bands with spin–orbit coupling of a film, in VASP (28 atoms): 5,314 s on 32 vCPUs (Intel Xeon)."]}